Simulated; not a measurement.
{"formula": "C4H4Li2O6", "space_group": "P2_1/c", "property": "relaxed structure and formation energy", "method": {"name": "r²SCAN+rVV10", "program": "dft", "known_error": "On molecular and organic crystals with hydrogen in our tests, none with a Hubbard U, it put 14 formation energies 0.1 eV per atom below their measured enthalpies, and made volumes 5% too small, on average. Its competing phases and elements may have used any of our builds. Put on one zero, their energies agreed within 0.13 meV per atom in nine of ten, but about one magnetic run in fifty ended in another state."}, "notes": ["A learned potential took the relaxation's first steps, and DFT finished it. No distortion of lower symmetry was looked for, except any that an order of spins or orbitals brings, so the crystal may be unstable against one.", "The hull is built from a list of measured and predicted phases of these elements, in the same method. Most of those were relaxed by a learned potential and then loosely by DFT, which in a few left the potential's cell as it was.", "The formation energy leaves out zero-point energy, which matters with so much hydrogen.", "An organic compound can lie far above the hull and still keep, since its bonds change only over high barriers.", "The groups are judged by their atoms' distances, and leave out bonds to metals.", "A label such as H1 counts that element's sites, in the structure's order.", "The formation energy is relative to bcc Li, H₂ molecules, graphite and O₂ molecules.", "Another structure of this formula may hold other molecules, as an isomer does, and then isn't a form of the same compound.", "The gap in r²SCAN+rVV10 is typically 20 to 30% too narrow, by our tests."], "structure": {"cell": {"a": 6.453, "b": 4.979, "c": 8.783, "beta": 95.48}, "sites": [["Li", "4e", 0.1264, 0.1576, 0.2645], ["H", "4e", 0.3069, 0.1595, 0.5464], ["H", "4e", 0.4531, 0.6867, 0.6308], ["C", "4e", 0.2404, 0.6653, 0.4274], ["C", "4e", 0.4048, 0.5382, 0.5426], ["O", "4e", 0.125, 0.5123, 0.3426], ["O", "4e", 0.233, 0.5826, 0.9204], ["O", "4e", 0.3306, 0.1876, 0.1181]], "relaxed_in": "r²SCAN+rVV10", "before_relaxation": {"source": "a measured one from the Crystallography Open Database", "space_group": "P2_1/c", "cell": {"a": 6.478, "b": 5.008, "c": 8.99, "beta": 95.68}, "sites": [["Li", "4e", 0.1287, 0.1567, 0.2615], ["H", "4e", 0.318, 0.178, 0.549], ["H", "4e", 0.4467, 0.6755, 0.6143], ["C", "4e", 0.2424, 0.6656, 0.4224], ["C", "4e", 0.4042, 0.5395, 0.539], ["O", "4e", 0.1292, 0.5116, 0.3387], ["O", "4e", 0.2346, 0.5854, 0.9164], ["O", "4e", 0.3277, 0.1846, 0.1136]]}}, "values": {"formation_energy_eV_per_atom": -1.181, "energy_above_hull_meV_per_atom": 124, "cohesive_energy_eV_per_atom": 4.96, "band_gap_eV": 4.39, "gap_is_direct": true, "least_direct_gap_eV": 4.39, "density_g_per_cm3": 1.91, "volume_Å3_per_atom": 8.78, "magnetic_order": "none", "covalent_groups_of_non_metals_per_formula_unit": {"C4H4O6": 1}, "dimensions_of_bonding": 3, "is_polar": false, "nearest_neighbours_Å": {"H–O": 0.99, "H–C": 1.09, "C–O": 1.26, "Li–O": 1.89}, "neighbours": {"Li": "4 O at 1.89 to 1.94 Å [LiO₄ tetrahedron, angles 101 to 119°]", "H1": "1 O at 0.99 Å, facing 1 O at 1.67 Å (O–H···O 172°)", "H2": "1 C at 1.09 Å", "C1": "2 O at 1.26 Å (124° apart) and 1 C at 1.53 Å", "C2": "1 H at 1.09 Å, 1 O at 1.41 Å and 2 C at 1.53 and 1.55 Å", "O1": "1 C at 1.26 Å and 2 Li at 1.89 and 1.94 Å", "O2": "1 C at 1.26 Å and 1 Li at 1.90 Å", "O3": "1 H at 0.99 Å, 1 C at 1.41 Å and 1 Li at 1.93 Å"}, "shortest_distances_of_other_pairs_Å": {"Li–Li": 2.97}, "lowest_mixture_of_other_formulas": [{"formula": "LiHCO3", "space_group": "P-1", "share_of_atoms": 0.375, "formation_energy_eV_per_atom": -1.654, "structure_is_by_analogy": true}, {"formula": "H2O", "space_group": "R-3", "share_of_atoms": 0.281, "formation_energy_eV_per_atom": -1.067, "structure_is_from": "the Materials Project"}, {"formula": "Li2CO3", "space_group": "C2/c", "share_of_atoms": 0.188, "formation_energy_eV_per_atom": -2.05, "structure_is_from": "the Materials Project"}, {"formula": "C", "share_of_atoms": 0.156}], "energy_above_that_mixture_meV_per_atom": 124}, "measured": ["Measured at 120 K: a = 6.478 Å, b = 5.008 Å, c = 8.990 Å and β = 95.68° (Crystal Growth & Design, 2013; COD 4508049). The relaxed volume is 3.2% smaller. In the measured cell, the relaxed fractional coordinates put every atom but H within 0.05 Å of its measured place, and every H within 0.16 Å. A measured place of H is often rough, above all where it was found with X-rays, which hardly see H and put it too near the atom that it is bonded to.", "Measured: volume 9.07 Å³/atom (120 K, diffraction)."], "notes_on_the_results": {"notes": ["Through its 4 O, Li shares corners with 2 Li (Li–O–Li 102°). That count leaves out C.", "Another structure of this formula, a measured one (COD 4508050) in space group Cc, lies 4 meV per atom above the crystal, which counts as a tie, and its volume is about 2% larger.", "The relaxed crystal is itself among the listed phases, and the Materials Project or the COD lists a sample in its space group.", "No moments survive from a start with parallel spins.", "The band gap is direct, at Γ. The valence bands are as high at a point near k = (0.19, 0, 0.39), to within 0.01 eV. Here k is in the reciprocal axes of the conventional cell."]}, "run_times": {"relaxation_and_ground_state": ["The learned potential PET-MAD, first guess at the structure, which DFT may not use (32 atoms): 18 s on 4 vCPUs (AMD EPYC).", "r²SCAN+rVV10 single point, 2 runs (32 atoms): 6 s (36 k-points, spin-polarised) and 8 s (150 k-points) on 16 vCPUs (AMD EPYC).", "r²SCAN+rVV10 relaxation (32 atoms, 36 k-points, 10 steps): 13 s on 16 vCPUs (AMD EPYC).", "r²SCAN+rVV10 single point with band energies, 3 runs (32 atoms, 36 k-points): from 4 s (bands at 10 k-points) to 10 s (bands at 94 k-points) on 16 vCPUs (AMD EPYC), summing to 21 s.", "Together these used 14 vCPU-minutes."]}}